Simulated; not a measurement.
{"formula": "NaBaUN3", "space_group": "C2/c", "property": "electric field gradients and quadrupole couplings", "method": {"name": "r²SCAN", "program": "dft", "known_error": "In our tests on 74 crystals, 83 quadrupole couplings of various elements lay typically 10% from the measured ones, and within 25% four times in five, though small ones can be far off."}, "notes": ["The gradients are for atoms at rest. Vzz is the tensor's principal value of largest size. A coupling is the size of eQVzz/h, for the isotope's tabulated quadrupole moment Q (Stone, IAEA, INDC(NDS)-0833, 2021). A site's number counts its element's sites in the structure's order. The gradients are calculated with harder PAW data than usual, which can change the gradients at elements other than U by about a tenth.", "Spin–orbit coupling is left out, which can move the gradients at and beside U. In our tests it moved some heavy elements' by next to nothing, and Bi's in Bi₂Se₃ by over half.", "The remaining notes are on the crystal's structure and ground state.", "In our tests against measurement, r²SCAN bound U₂N₃ too strongly, by 0.12 to 0.15 eV per atom, though it had UN's formation energy right.", "The gap in r²SCAN is typically 20 to 30% too narrow, by our tests.", "With spin–orbit coupling a gap in r²SCAN is usually too narrow, so it needn't be nearer the real one than the gap without."], "structure": {"cell": {"a": 5.936, "b": 12.358, "c": 5.985, "beta": 101.99}, "sites": [["Na", "4e", 0, 0.0675, 0.25], ["Ba", "4e", 0, 0.7506, 0.25], ["U", "4e", 0, 0.4321, 0.25], ["N", "4e", 0, 0.2711, 0.25], ["N", "8f", 0.1942, 0.4454, 0.9975]], "relaxed_in": "r²SCAN", "starting_structure": "a calculated one from the Alexandria database"}, "values": {"sites": {"Na": {"Vzz_1e21_V_per_m2": 1.01, "asymmetry": 0.33, "isotope": "23Na", "quadrupole_coupling_size_MHz": 2.53, "highest_NQR_line_MHz": 1.29}, "Ba": {"Vzz_1e21_V_per_m2": 5.14, "asymmetry": 0.18, "isotope": "137Ba", "quadrupole_coupling_size_MHz": 29.3, "highest_NQR_line_MHz": 14.8}, "U": {"Vzz_1e21_V_per_m2": 62.8, "asymmetry": 0.35, "Vzz_axis": "at 90° to its shortest bond (to N)"}, "N1": {"Vzz_1e21_V_per_m2": -2.23, "asymmetry": 0.6, "isotope": "14N", "quadrupole_coupling_size_MHz": 1.1, "highest_NQR_line_MHz": 0.99}, "N2": {"Vzz_1e21_V_per_m2": 1.65, "asymmetry": 0.6, "isotope": "14N", "quadrupole_coupling_size_MHz": 0.818, "highest_NQR_line_MHz": 0.736}}}, "ground_state": {"method": "r²SCAN", "program": "dft", "energy_above_hull_meV_per_atom": 32, "magnetic_order": "none"}, "run_times": {"this_property": ["r²SCAN single point with electric field gradients (12 atoms, 200 k-points, 800 eV cutoff): 3.1 min on 4 vCPUs (Intel Xeon)."]}}